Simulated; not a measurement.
{"material": "NiAs on InAlAs₂(110)", "family": "semiconductors under one contact", "design": {"semiconductor": "InAlAs2", "face": "(110)", "contact": "NiAs"}, "name": "NiAs on InAlAs₂(110)", "semiconductor": "InAlAs2", "semiconductor_face": "(110)", "contact": "NiAs", "contact_structure": "NiAs type", "contact_space_group": "P6_3/mmc", "spin": "none, so any magnetic order is left out", "terminating_element": null, "segregated_element": null, "method": "Periodic cells of alternating semiconductor and contact, each with two interfaces and its own orientation of the contact, which takes the strain. The learned potential PET-MAD chose each cell's endings and arrangement. Our DFT code then relaxed all but the semiconductor's middle in r²SCAN (PAW, 480 eV). A barrier joins r²SCAN's Fermi level to the bulk's HSE06 band edges through the electrostatic potential in that middle, with spin–orbit coupling in the valence edge. It and the interface energy are means of the cell's two interfaces. The interface energy is against the bulk semiconductor and the strained contact, whose strain energy is the learned potential's, at the chemical potentials given, which are in the middle of any range that is left free, and against the pure element for any added atoms. That with no reservoir has each cell at the potentials that favour it least, of those that the two crystals allow with the difference between the two mixed elements held as given. A relaxation has settled once its forces are under 0.12 eV/Å and the next step promises under 0.03 eV, or once they are under 0.35 eV/Å and two steps have gained under 0.03 eV.", "check_against_measurements": {"summary": "The calculated electron barriers were compared with 84 published values, for cleanly laid metals and a few silicides on 16 semiconductors, and their difference between two semiconductors under one contact was 0.42 eV off (root mean square), or 0.38 eV without two partly finished cases. Diamond, SiC, GaN and ZnO were then set aside, as their barriers had been 0.6 to 1.2 eV off in separate checks of changing the contact, and on the other eleven it was 0.30 eV off, against 0.58 eV for predicting none, with barriers that were 0.16 eV too low on average, and nearly 0.4 eV on ZnS, ZnTe and CdTe. The difference between two contacts on one III–V crystal was worse than predicting none, and so was that between two nitrides or other such compounds on Si or Ge. On Ge, counting a later comparison, six of the seven contacts that were calculated under 0.35 eV measure 0.49 to 0.60. The ordered alloys, InAs, GaSb, AlSb, AlP, BP, BAs, BeTe, CdSe, the polar faces of CdS, compound contacts on any of these but Si and Ge, hole barriers, interface energies and the effect of changing the face are unchecked.", "properties": {"electron barrier": {"bar": "missed, with an error in a change of 0.42 eV, against a bar of 0.40 and 1.50 for predicting no change, once two partly finished cases are counted", "least_change_taken_as_resolved": "0.45 eV"}}, "failed": {"a barrier's change between two contacts on one III–V crystal": "an error in a change of 0.22 eV, against a bar of 0.40 and 0.17 for predicting no change", "a barrier's change between two nitrides or other such compounds on Si or Ge": "an error in a change of 0.36 eV, against a bar of 0.40 and 0.26 for predicting no change"}}, "notes": ["arsenic's chemical potential is against its layers as r²SCAN relaxed them, which lie much further apart than in grey arsenic", "every interface is clean and at 0 K; the search lets the outer 3 to 4 Å of each crystal mix, which for a reactive metal can take up most or all of the contact, as that may be only 11 Å thick", "the search is short and can miss the lowest arrangement, and the barriers have no image lowering or band bending", "the k-mesh is shifted to leave out the zone's centre, so states at a band's very edge aren't sampled; a negative barrier means that the Fermi level lies in the band, and its size is rough", "VASP supplied the band edges' small steps from the k-mesh to the true extrema, and the spin–orbit shift", "the two mixed elements' chemical potentials differ as the energies of formation of InAs and AlAs do, or as nearly as the contact allows", "InAlAs₂ is an ordered crystal, which stands for the alloy with equal parts"], "electron_barrier_eV": 0.47, "hole_barrier_eV": 0.89, "hse06_band_gap_eV": 1.36, "interface_energy_J_per_m2": 0.89, "interface_energy_with_no_reservoir_J_per_m2": 1.05, "values_are": "means over the cells", "cells_without_a_result": 0, "barrier_standard_error_eV": 0.1, "barrier_standard_error_is": "from the 0.14 eV by which such a contact's cells usually scatter", "chemical_potentials_against_the_elements_eV": {"In": -0.46, "Al": -0.93, "As": -0.29, "Ni": -0.29}, "cells": [{"contact_face": "(10-10)", "contact_strains_percent": [1.6, 0.2], "area_angstrom2": 73.6, "formula": "Al18As75In21Ni40", "electron_barrier_eV": 0.52, "hole_barrier_eV": 0.84, "interface_energy_J_per_m2": 0.9, "rough_electron_barriers_at_the_semiconductors_upper_and_lower_faces_from_the_field_in_its_middle_eV": [0.58, 0.45], "k_mesh": [4, 4, 1], "largest_force_eV_per_angstrom": 0.116, "relaxation_settled": true, "thickest_mixed_layer_angstrom": 0.0, "contact_atoms": 76, "contact_atoms_over_3.6_angstrom_from_the_semiconductors": 55, "structure_from_the_learned_potential": {"lattice_angstrom": [[4.156, 5.901, 0.0], [-8.311, 5.901, 0.0], [-0.145, -1.452, 41.835]], "species": ["Ni", "Ni", "Ni", "Ni", "Ni", "Ni", "Ni", "Ni", "As", "As", "As", "As", "As", "As", "As", "As", "Ni", "Ni", "Ni", "Ni", "Ni", "Ni", "Ni", "Ni", "As", "As", "In", "In", "As", "In", "Al", "As", "Al", "As", "Al", "As", "As", "As", "In", "As", "In", "In", "Al", "Al", "Al", "As", "As", "As", "As", "As", "As", "In", "In", "In", "Al", "As", "Al", "As", "Al", "As", "As", "As", "As", "In", "In", "In", "Al", "As", "Al", "As", "Al", "As", "As", "As", "As", "In", "In", "In", "Al", "As", "Al", "As", "Al", "As", "As", "As", "As", "In", "In", "In", "Al", "Al", "As", "As", "Al", "As", "In", "As", "As", "In", "As", "In", "As", "As", "As", "As", "Ni", "Ni", "Ni", "Ni", "Ni", "Ni", "Ni", "Ni", "As", "As", "As", "As", "As", "As", "As", "As", "Ni", "Ni", "Ni", "Ni", "Ni", "Ni", "Ni", "Ni", "As", "As", "As", "As", "As", "As", "As", "As", "Ni", "Ni", "Ni", "Ni", "Ni", "Ni", "Ni", "Ni", "As", "As", "As", "As", "As", "As", "As", "As"], "cartesian_positions_angstrom": [[0.014, 2.896, -18.297], [-2.063, 4.328, -18.276], [-2.048, 8.75, -18.26], [0.007, 7.307, -18.268], [-6.253, 7.346, -18.239], [2.066, 5.869, -18.267], [-4.137, 10.254, -18.12], [-4.146, 5.878, -18.107], [-0.071, 0.715, -17.282], [-4.11, 3.612, -17.276], [-1.952, 6.452, -17.214], [2.004, 3.729, -17.209], [-0.915, 3.507, -16.176], [-2.896, 9.381, -16.115], [-5.388, 6.758, -16.096], [0.881, 6.695, -16.079], [-3.222, 7.134, -15.421], [-7.384, 5.688, -15.411], [-5.114, 4.541, -15.363], [-5.023, 9.029, -15.35], [-1.096, 1.31, -15.22], [-3.132, 3.004, -15.226], [1.211, 4.536, -15.084], [-1.149, 5.656, -15.06], [-3.302, 5.149, -14.015], [3.308, 5.14, -13.972], [1.25, 2.112, -13.998], [-1.186, 8.104, -13.983], [-0.08, 4.691, -13.164], [-1.827, 2.693, -13.112], [-3.966, 5.972, -11.64], [-6.275, 7.04, -11.658], [-4.276, 11.632, -11.494], [-1.977, 7.468, -11.48], [-0.032, 5.997, -11.131], [2.094, 7.178, -11.027], [-4.11, 4.687, -9.457], [-4.213, 10.344, -9.392], [-6.26, 8.681, -9.503], [0.048, 4.494, -9.224], [-2.015, 8.965, -9.35], [-2.098, 3.06, -9.141], [-4.171, 11.752, -7.304], [-4.143, 5.936, -7.289], [0.009, 5.911, -7.218], [-6.257, 7.219, -7.313], [-2.05, 7.285, -7.312], [2.083, 7.223, -7.209], [-4.156, 4.554, -5.194], [-4.156, 10.455, -5.194], [0.0, 4.554, -5.194], [-2.078, 8.852, -5.194], [2.078, 2.951, -5.194], [-2.078, 2.951, -5.194], [-4.156, 5.901, -3.117], [-2.078, 7.249, -3.117], [4.156, 5.901, -3.117], [-6.233, 7.249, -3.117], [0.0, 5.901, -3.117], [2.078, 7.249, -3.117], [-4.156, 4.554, -1.039], [-4.156, 10.455, -1.039], [0.0, 4.554, -1.039], [-2.078, 8.852, -1.039], [2.078, 2.951, -1.039], [-2.078, 2.951, -1.039], [-4.156, 5.901, 1.039], [-2.078, 7.249, 1.039], [4.156, 5.901, 1.039], [-6.233, 7.249, 1.039], [0.0, 5.901, 1.039], [2.078, 7.249, 1.039], [-4.156, 4.554, 3.117], [-4.156, 10.455, 3.117], [0.0, 4.554, 3.117], [-2.078, 8.852, 3.117], [-6.233, 8.852, 3.117], [-2.078, 2.951, 3.117], [-4.156, 5.901, 5.194], [-2.078, 7.249, 5.194], [4.156, 5.901, 5.194], [-6.233, 7.249, 5.194], [0.0, 5.901, 5.194], [2.078, 7.249, 5.194], [-4.185, 4.504, 7.228], [0.042, 4.55, 7.239], [-4.176, 10.498, 7.364], [-2.142, 8.868, 7.224], [-2.046, 2.978, 7.241], [-6.212, 8.817, 7.348], [0.084, 5.996, 9.225], [-4.255, 5.875, 9.257], [-2.123, 7.103, 9.186], [2.136, 7.311, 9.34], [-4.137, 11.795, 9.538], [-6.234, 7.28, 9.53], [-2.403, 8.844, 11.035], [0.259, 4.494, 11.113], [-4.336, 4.38, 11.214], [-2.01, 3.158, 11.284], [-4.259, 10.579, 11.757], [-6.088, 8.58, 11.9], [-5.15, 5.119, 13.419], [0.722, 5.171, 13.437], [-3.047, 7.901, 13.439], [-1.181, 2.145, 13.528], [-3.22, 10.278, 14.125], [-5.256, 7.38, 14.222], [2.981, 5.824, 14.351], [0.94, 2.916, 14.362], [0.938, 7.309, 14.515], [-1.172, 8.845, 14.558], [-1.154, 4.333, 14.608], [-3.238, 5.847, 14.593], [-7.365, 6.577, 15.261], [-5.263, 9.533, 15.28], [-1.159, 6.603, 15.342], [-3.229, 3.606, 15.334], [-2.344, 9.655, 16.383], [2.022, 6.538, 16.451], [-4.389, 6.668, 16.436], [-0.018, 3.574, 16.485], [-6.38, 5.871, 17.445], [-2.187, 2.91, 17.413], [-4.302, 8.83, 17.43], [-0.121, 5.839, 17.423], [-0.113, 1.412, 17.442], [-4.304, 4.389, 17.373], [1.972, 4.379, 17.467], [-2.22, 7.35, 17.38], [-6.347, 8.061, 18.472], [-2.23, 5.134, 18.431], [-4.277, 11.019, 18.472], [-0.144, 8.084, 18.422], [-1.175, 2.177, 19.491], [-5.315, 5.109, 19.483], [0.901, 5.125, 19.499], [-3.248, 8.077, 19.485], [-3.241, 10.289, 20.536], [0.9, 7.349, 20.479], [-5.32, 7.323, 20.544], [-1.186, 4.382, 20.496], [2.977, 5.853, 20.52], [-1.178, 8.81, 20.521], [0.917, 2.918, 20.517], [-3.252, 5.868, 20.51], [-7.399, 6.594, 21.514], [-3.293, 3.679, 21.548], [-5.286, 9.519, 21.565], [-1.17, 6.593, 21.505], [1.924, 6.604, 22.552], [-2.205, 9.551, 22.61], [-0.139, 3.654, 22.555], [-4.289, 6.598, 22.609]]}, "structure_relaxed_in_r2scan": {"lattice_angstrom": [[4.156, 5.901, 0.0], [-8.311, 5.901, 0.0], [-0.148, -1.458, 41.883]], "species": ["Ni", "Ni", "Ni", "Ni", "Ni", "Ni", "Ni", "Ni", "As", "As", "As", "As", "As", "As", "As", "As", "Ni", "Ni", "Ni", "Ni", "Ni", "Ni", "Ni", "Ni", "As", "As", "In", "In", "As", "In", "Al", "As", "Al", "As", "Al", "As", "As", "As", "In", "As", "In", "In", "Al", "Al", "Al", "As", "As", "As", "As", "As", "As", "In", "In", "In", "Al", "As", "Al", "As", "Al", "As", "As", "As", "As", "In", "In", "In", "Al", "As", "Al", "As", "Al", "As", "As", "As", "As", "In", "In", "In", "Al", "As", "Al", "As", "Al", "As", "As", "As", "As", "In", "In", "In", "Al", "Al", "As", "As", "Al", "As", "In", "As", "As", "In", "As", "In", "As", "As", "As", "As", "Ni", "Ni", "Ni", "Ni", "Ni", "Ni", "Ni", "Ni", "As", "As", "As", "As", "As", "As", "As", "As", "Ni", "Ni", "Ni", "Ni", "Ni", "Ni", "Ni", "Ni", "As", "As", "As", "As", "As", "As", "As", "As", "Ni", "Ni", "Ni", "Ni", "Ni", "Ni", "Ni", "Ni", "As", "As", "As", "As", "As", "As", "As", "As"], "cartesian_positions_angstrom": [[-0.013, 2.91, -18.306], [-2.078, 4.334, -18.349], [-2.06, 8.744, -18.286], [0.012, 7.298, -18.254], [-6.269, 7.35, -18.272], [2.062, 5.855, -18.364], [-4.147, 10.246, -18.136], [-4.155, 5.875, -18.136], [-0.097, 0.707, -17.284], [-4.105, 3.618, -17.292], [-1.985, 6.456, -17.222], [2.008, 3.739, -17.207], [-0.919, 3.493, -16.161], [-2.877, 9.341, -16.099], [-5.414, 6.773, -16.09], [0.872, 6.697, -16.069], [-3.237, 7.113, -15.41], [-7.391, 5.657, -15.417], [-5.11, 4.542, -15.397], [-5.027, 9.05, -15.345], [-1.105, 1.273, -15.195], [-3.118, 3.031, -15.225], [1.205, 4.543, -15.045], [-1.171, 5.645, -15.068], [-3.324, 5.138, -14.001], [3.301, 5.129, -13.956], [1.217, 2.11, -14.041], [-1.158, 8.085, -14.024], [-0.144, 4.714, -13.164], [-1.862, 2.651, -13.1], [-3.975, 5.994, -11.664], [-6.292, 7.048, -11.678], [-4.27, 11.626, -11.498], [-2.004, 7.492, -11.507], [-0.073, 6.016, -11.131], [2.085, 7.14, -11.013], [-4.119, 4.69, -9.467], [-4.228, 10.34, -9.378], [-6.272, 8.674, -9.517], [0.048, 4.496, -9.227], [-2.024, 8.963, -9.357], [-2.103, 3.058, -9.168], [-4.183, 11.765, -7.309], [-4.148, 5.936, -7.303], [0.01, 5.912, -7.226], [-6.262, 7.229, -7.306], [-2.052, 7.292, -7.308], [2.074, 7.244, -7.212], [-4.156, 4.554, -5.194], [-4.156, 10.455, -5.194], [0.0, 4.554, -5.194], [-2.078, 8.852, -5.194], [2.078, 2.951, -5.194], [-2.078, 2.951, -5.194], [-4.156, 5.901, -3.117], [-2.078, 7.249, -3.117], [4.156, 5.901, -3.117], [-6.233, 7.249, -3.117], [0.0, 5.901, -3.117], [2.078, 7.249, -3.117], [-4.156, 4.554, -1.039], [-4.156, 10.455, -1.039], [0.0, 4.554, -1.039], [-2.078, 8.852, -1.039], [2.078, 2.951, -1.039], [-2.078, 2.951, -1.039], [-4.156, 5.901, 1.039], [-2.078, 7.249, 1.039], [4.156, 5.901, 1.039], [-6.233, 7.249, 1.039], [0.0, 5.901, 1.039], [2.078, 7.249, 1.039], [-4.156, 4.554, 3.117], [-4.156, 10.455, 3.117], [0.0, 4.554, 3.117], [-2.078, 8.852, 3.117], [-6.233, 8.852, 3.117], [-2.078, 2.951, 3.117], [-4.156, 5.901, 5.194], [-2.078, 7.249, 5.194], [4.156, 5.901, 5.194], [-6.233, 7.249, 5.194], [0.0, 5.901, 5.194], [2.078, 7.249, 5.194], [-4.163, 4.501, 7.225], [0.057, 4.548, 7.234], [-4.161, 10.496, 7.353], [-2.123, 8.862, 7.236], [-2.029, 2.967, 7.253], [-6.199, 8.815, 7.353], [0.098, 5.965, 9.243], [-4.235, 5.861, 9.263], [-2.098, 7.089, 9.182], [2.158, 7.289, 9.331], [-4.111, 11.772, 9.537], [-6.219, 7.269, 9.509], [-2.339, 8.834, 11.036], [0.275, 4.413, 11.098], [-4.291, 4.374, 11.234], [-1.996, 3.126, 11.291], [-4.218, 10.555, 11.755], [-6.049, 8.548, 11.911], [-5.184, 5.155, 13.412], [0.728, 5.165, 13.436], [-3.055, 7.896, 13.443], [-1.146, 2.11, 13.528], [-3.245, 10.286, 14.127], [-5.248, 7.409, 14.202], [2.958, 5.83, 14.445], [0.939, 2.921, 14.408], [0.925, 7.325, 14.523], [-1.192, 8.865, 14.576], [-1.184, 4.339, 14.57], [-3.27, 5.861, 14.643], [-7.378, 6.581, 15.276], [-5.277, 9.544, 15.287], [-1.158, 6.601, 15.333], [-3.233, 3.603, 15.334], [-2.356, 9.653, 16.406], [1.975, 6.555, 16.489], [-4.414, 6.676, 16.474], [-0.09, 3.61, 16.507], [-6.407, 5.887, 17.484], [-2.239, 2.903, 17.475], [-4.339, 8.849, 17.42], [-0.151, 5.869, 17.489], [-0.138, 1.421, 17.469], [-4.338, 4.395, 17.367], [1.93, 4.383, 17.506], [-2.248, 7.359, 17.399], [-6.384, 8.085, 18.476], [-2.252, 5.125, 18.443], [-4.308, 11.025, 18.486], [-0.178, 8.099, 18.458], [-1.201, 2.176, 19.54], [-5.322, 5.094, 19.504], [0.851, 5.145, 19.552], [-3.274, 8.082, 19.501], [-3.257, 10.296, 20.541], [0.888, 7.373, 20.56], [-5.348, 7.313, 20.535], [-1.226, 4.363, 20.562], [2.943, 5.833, 20.549], [-1.211, 8.801, 20.544], [0.911, 2.927, 20.555], [-3.265, 5.88, 20.53], [-7.428, 6.597, 21.545], [-3.347, 3.707, 21.585], [-5.27, 9.486, 21.583], [-1.184, 6.586, 21.545], [1.914, 6.593, 22.603], [-2.229, 9.547, 22.661], [-0.16, 3.653, 22.6], [-4.312, 6.6, 22.654]]}}, {"contact_face": "(10-10)", "contact_strains_percent": [-4.0, -5.7], "area_angstrom2": 49.0, "formula": "Al13As45In12Ni24", "electron_barrier_eV": 0.43, "hole_barrier_eV": 0.93, "interface_energy_J_per_m2": 0.89, "k_mesh": [4, 4, 1], "largest_force_eV_per_angstrom": 0.062, "relaxation_settled": true, "thickest_mixed_layer_angstrom": 0.0, "contact_atoms": 45, "contact_atoms_over_3.6_angstrom_from_the_semiconductors": 28, "structure_from_the_learned_potential": {"lattice_angstrom": [[0.0, 5.901, 0.0], [-8.311, 0.0, 0.0], [-2.215, 0.265, 37.863]], "species": ["Ni", "Ni", "Ni", "Ni", "Ni", "Ni", "As", "As", "As", "As", "As", "As", "Ni", "Ni", "Ni", "Ni", "Ni", "Ni", "As", "Al", "Al", "As", "As", "As", "In", "In", "Al", "Al", "As", "As", "As", "As", "In", "In", "Al", "As", "Al", "As", "As", "As", "In", "In", "Al", "As", "Al", "As", "As", "As", "In", "In", "Al", "As", "Al", "As", "As", "As", "In", "In", "Al", "Al", "As", "As", "As", "In", "As", "In", "Al", "As", "As", "As", "Ni", "Ni", "Ni", "Ni", "Ni", "Ni", "As", "As", "As", "As", "As", "As", "Ni", "Ni", "Ni", "Ni", "Ni", "Ni", "As", "As", "As", "As", "As", "As"], "cartesian_positions_angstrom": [[-1.277, 0.919, -16.344], [-2.673, 2.909, -16.333], [-6.811, 2.9, -16.208], [-5.453, 0.921, -16.193], [-4.062, 4.869, -16.189], [-8.211, 4.855, -16.156], [-4.714, 2.861, -15.08], [-7.54, 0.954, -15.056], [-1.99, 4.872, -15.05], [-1.969, 1.927, -14.324], [-4.633, 5.814, -13.984], [-7.692, 3.987, -13.928], [-5.55, 3.814, -13.136], [-6.752, 5.926, -13.013], [-2.46, 6.006, -12.992], [-0.023, 1.835, -12.967], [-1.558, 3.75, -12.952], [-3.893, 2.084, -12.918], [-6.117, 1.941, -11.849], [-3.627, 4.312, -11.788], [-0.434, 5.547, -11.706], [-1.955, 1.904, -11.425], [-0.025, 4.659, -9.397], [-4.2, 4.565, -9.383], [-6.304, 2.992, -9.432], [-2.076, 3.098, -9.053], [-4.189, 5.924, -7.282], [-8.283, 5.916, -7.259], [-6.251, 1.387, -7.309], [-2.075, 1.292, -7.214], [-4.156, 4.554, -5.194], [0.0, 4.554, -5.194], [-6.233, 2.951, -5.194], [-2.078, 2.951, -5.194], [-4.156, 0.0, -3.117], [-6.233, 1.348, -3.117], [0.0, 0.0, -3.117], [-2.078, 1.348, -3.117], [-4.156, 4.554, -1.039], [0.0, 4.554, -1.039], [-6.233, 2.951, -1.039], [-2.078, 2.951, -1.039], [-4.156, 0.0, 1.039], [-6.233, 1.348, 1.039], [0.0, 0.0, 1.039], [-2.078, 1.348, 1.039], [-4.156, 4.554, 3.117], [0.0, 4.554, 3.117], [-6.233, 2.951, 3.117], [-2.078, 2.951, 3.117], [-4.156, 0.0, 5.194], [-6.233, 1.348, 5.194], [0.0, 0.0, 5.194], [-2.078, 1.348, 5.194], [-4.144, 4.538, 7.225], [-0.012, 4.564, 7.283], [-6.251, 2.98, 7.245], [-2.061, 2.938, 7.28], [-4.199, 5.963, 9.231], [-8.285, 5.865, 9.402], [-6.27, 1.361, 9.348], [-2.06, 1.302, 9.404], [-4.197, 4.598, 11.218], [-2.108, 3.043, 11.343], [-8.226, 4.475, 11.511], [-6.134, 2.818, 11.525], [-4.214, 5.185, 13.564], [-5.67, 1.391, 13.807], [-0.089, 5.162, 13.938], [-2.602, 2.907, 13.962], [-2.217, 5.027, 15.015], [-4.753, 3.223, 15.071], [-7.63, 1.181, 15.082], [-6.28, 5.117, 15.084], [-3.551, 1.142, 15.134], [-0.652, 3.208, 15.213], [-1.402, 1.142, 16.154], [-6.877, 3.123, 16.171], [-4.224, 5.138, 16.302], [-6.978, 0.202, 17.181], [-1.416, 4.168, 17.203], [-4.176, 2.167, 17.217], [-7.652, 4.139, 18.356], [-4.895, 0.207, 18.378], [-2.084, 2.174, 18.329], [-6.271, 2.177, 18.33], [-3.49, 4.137, 18.36], [-0.718, 0.199, 18.371], [-5.597, 4.154, 19.5], [-2.782, 0.192, 19.499], [-0.025, 2.168, 19.517], [-0.042, 5.125, 20.515], [-5.615, 1.181, 20.452], [-2.766, 3.18, 20.455]]}, "structure_relaxed_in_r2scan": {"lattice_angstrom": [[0.0, 5.901, 0.0], [-8.311, 0.0, 0.0], [-2.218, 0.29, 37.866]], "species": ["Ni", "Ni", "Ni", "Ni", "Ni", "Ni", "As", "As", "As", "As", "As", "As", "Ni", "Ni", "Ni", "Ni", "Ni", "Ni", "As", "Al", "Al", "As", "As", "As", "In", "In", "Al", "Al", "As", "As", "As", "As", "In", "In", "Al", "As", "Al", "As", "As", "As", "In", "In", "Al", "As", "Al", "As", "As", "As", "In", "In", "Al", "As", "Al", "As", "As", "As", "In", "In", "Al", "Al", "As", "As", "As", "In", "As", "In", "Al", "As", "As", "As", "Ni", "Ni", "Ni", "Ni", "Ni", "Ni", "As", "As", "As", "As", "As", "As", "Ni", "Ni", "Ni", "Ni", "Ni", "Ni", "As", "As", "As", "As", "As", "As"], "cartesian_positions_angstrom": [[-1.303, 0.908, -16.363], [-2.653, 2.903, -16.343], [-6.825, 2.889, -16.268], [-5.466, 0.907, -16.19], [-4.023, 4.869, -16.199], [-8.207, 4.873, -16.091], [-4.729, 2.872, -15.088], [-7.554, 0.991, -15.061], [-1.984, 4.857, -15.044], [-1.97, 1.915, -14.338], [-4.658, 5.804, -14.0], [-7.738, 4.002, -13.863], [-5.584, 3.771, -13.138], [-6.769, 5.936, -13.025], [-2.474, 5.999, -13.014], [-0.024, 1.843, -12.962], [-1.634, 3.72, -12.931], [-3.832, 2.156, -12.88], [-6.037, 1.883, -11.85], [-3.684, 4.38, -11.787], [-0.462, 5.527, -11.718], [-1.936, 1.853, -11.413], [-0.028, 4.653, -9.388], [-4.2, 4.56, -9.36], [-6.3, 2.966, -9.452], [-2.08, 3.06, -9.056], [-4.193, 5.913, -7.29], [-8.281, 5.907, -7.274], [-6.248, 1.392, -7.321], [-2.079, 1.282, -7.197], [-4.156, 4.554, -5.194], [0.0, 4.554, -5.194], [-6.233, 2.951, -5.194], [-2.078, 2.951, -5.194], [-4.156, 0.0, -3.117], [-6.233, 1.348, -3.117], [0.0, 0.0, -3.117], [-2.078, 1.348, -3.117], [-4.156, 4.554, -1.039], [0.0, 4.554, -1.039], [-6.233, 2.951, -1.039], [-2.078, 2.951, -1.039], [-4.156, 0.0, 1.039], [-6.233, 1.348, 1.039], [0.0, 0.0, 1.039], [-2.078, 1.348, 1.039], [-4.156, 4.554, 3.117], [0.0, 4.554, 3.117], [-6.233, 2.951, 3.117], [-2.078, 2.951, 3.117], [-4.156, 0.0, 5.194], [-6.233, 1.348, 5.194], [0.0, 0.0, 5.194], [-2.078, 1.348, 5.194], [-4.142, 4.513, 7.223], [-0.013, 4.544, 7.272], [-6.251, 2.955, 7.28], [-2.059, 2.906, 7.312], [-4.2, 5.91, 9.243], [-8.29, 5.835, 9.386], [-6.264, 1.335, 9.349], [-2.069, 1.27, 9.398], [-4.203, 4.507, 11.206], [-2.075, 3.012, 11.35], [-8.214, 4.454, 11.471], [-6.159, 2.775, 11.557], [-4.301, 5.22, 13.527], [-5.647, 1.412, 13.829], [-0.247, 5.338, 13.875], [-2.462, 2.814, 14.004], [-2.339, 4.933, 14.98], [-4.64, 3.299, 15.043], [-7.636, 1.229, 15.067], [-6.436, 5.041, 15.106], [-3.527, 1.151, 15.175], [-0.508, 3.382, 15.185], [-1.39, 1.174, 16.188], [-6.793, 3.076, 16.197], [-4.317, 5.206, 16.302], [-7.0, 0.209, 17.194], [-1.429, 4.218, 17.174], [-4.159, 2.197, 17.221], [-7.667, 4.133, 18.332], [-4.882, 0.242, 18.41], [-2.071, 2.207, 18.314], [-6.256, 2.181, 18.327], [-3.494, 4.176, 18.333], [-0.717, 0.198, 18.463], [-5.607, 4.185, 19.507], [-2.769, 0.189, 19.543], [-0.022, 2.187, 19.529], [-0.029, 5.131, 20.528], [-5.632, 1.223, 20.438], [-2.776, 3.21, 20.425]]}}], "notes_on_the_results": {"notes": ["the search could add or remove atoms at the chemical potentials given, as if from a reservoir, and the interface energy includes what that gained; had the two crystals been their only source, with pure elements left over or the alloy's proportions shifted, the same cells would give 1.05 J/m², or less if those elements reacted in turn"]}, "run_times": ["structure search with the learned potential PET-MAD, 2 runs (94 to 154 atoms): 641 to 664 s each on 16 vCPUs (AMD EPYC).", "r²SCAN relaxation in our DFT code, 2 runs (94 to 154 atoms): 122 to 433 s each on 16 vCPUs (AMD EPYC).", "r²SCAN single point in our DFT code (154 atoms): 842 s on 60 vCPUs (Intel Xeon).", "r²SCAN single point in our DFT code (94 atoms): 150 s on 16 vCPUs (AMD EPYC)."]}